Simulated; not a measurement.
{"formula": "Fe3O4", "space_group": "Fd-3m", "property": "surface energy and work function", "of": {"face": "(1 1 0)", "termination": "half a plane of FeO2, with Fe2O2 at 1.48 Å beneath it as cut"}, "method": {"name": "r²SCAN on a slab", "program": "dft", "known_error": "In our r²SCAN tests on four faces of Fe and Ni, work functions were 0.25 to 1.0 eV too low, and Fe's mean surface energy matched measurement; other magnets' are untested."}, "notes": ["The slab was started in the crystal's magnetic order, and no other was tried at the face.", "The surface stress is rough: in our test on one face of a metal, it went from 0.8 to 1.9 N/m with the mesh and the thickness.", "The moments are sizes, for each element's outermost atoms, however deep those lie. Each is within a sphere whose radius is about 0.4 of its atom's shortest bond, so a change in that bond at the face changes the value by that alone.", "The cut leaves half of one plane on each side, and a face that ends in a whole plane can have very different values. The measurements needn't be of this ending.", "The cut breaks 20.3 Fe–O (1.88 to 2.05 Å) bonds per nm², for the two new faces together.", "The slab's atoms weren't shaken in DFT, so any distortion that orders the orbitals at the face may have been missed. In our tests with a U on six faces whose ions have a choice of orbitals, shaking lowered two surface energies, by 12 and 23%.", "The slab is bare and stoichiometric. A learned potential (PET-OMat) chose its cut and starting positions, from which r²SCAN relaxed it, with its middle held. A reconstruction may have been missed, and no other thickness was tried.", "The remaining notes are on the crystal's structure and ground state.", "Without a U, r²SCAN can turn an insulating oxide or halide with moments into a metal.", "r²SCAN can give a metal moments that are too large, or that the real one lacks, and can choose the wrong order."], "caution": "Some of these results are doubtful; see the notes after them.", "structure": {"origin_choice": 2, "cell": {"a": 8.354}, "sites": [["Fe", "8a", 0.125, 0.125, 0.125], ["Fe", "16d", 0.5, 0.5, 0.5], ["O", "32e", 0.2547, 0.2547, 0.2547]], "relaxed_in": "r²SCAN", "starting_structure": "a measured one from the Crystallography Open Database", "slab": {"atoms": 56, "thickness_A": 11.8, "surface_cell": {"a": 5.91, "b": 8.35, "gamma": 90.0}}}, "values": {"surface_energy_J_per_m2": 1.23, "work_function_eV": 4.96, "tensile_surface_stress_averaged_over_directions_N_per_m": -0.6, "outer_atoms_move_out_from_slab_middle_A": {"O": {"least": -0.09, "greatest": 0.04}, "Fe": -0.19}, "moment_within_spheres_of_topmost_atoms_μB": {"Fe": 3.32}, "their_moment_within_spheres_in_the_crystal_μB": {"Fe": 3.62}}, "measured": ["The measured work function is 5.2 ± 0.15 eV, on the (100) face, with a distorted surface layer of octahedral iron and oxygen, from the cutoff of photoelectron spectra, on a film (Fonin et al., Physical Review B, 2005).", "A measured value depends on the face, and on how clean and flat the surface was.", "Measured on Fe3O4 (magnetite, Fd-3m): work function 5.2 eV (approximate value)."], "ground_state": {"method": "r²SCAN", "program": "dft", "energy_above_hull_meV_per_atom": 0, "magnetic_order": "ferrimagnetic"}, "notes_on_the_results": {"notes": ["Relaxed in a learned potential, the crystal itself gains a little by distorting, which may have lowered this surface energy by up to 0.08 J/m².", "In r²SCAN+U (U = 2.5 eV on Fe) the crystal has a gap of 0.46 eV. Here it's relaxed and cut without the U, which our slabs keep only for closed shells, or for magnets with a clear gap. The slab's d or f electrons may still have settled in other orbitals than the crystal's, which isn't checked directly.", "Another cut of this face gives 1.24 J/m², as the mean of its two sides."]}, "run_times": {"this_property": ["The learned potential PET-OMat, first guess at the structure, which DFT may not use (14 atoms): 9 s on 4 vCPUs (Intel Xeon).", "The learned potential PET-OMat, screening and relaxations of candidate slabs, 4 runs: from 74 s (at most 96 atoms, 1 face) to 5.2 min (at most 96 atoms, 6 faces) on 16 vCPUs (AMD EPYC), summing to 12 min.", "r²SCAN relaxation in a fixed cell, 6 runs (spin-polarised, cell with vacuum): from 2.1 min (42 atoms, 49 k-points, 8 steps) to 15 min (70 atoms, 28 k-points, 8 steps) on 16 vCPUs (AMD EPYC), summing to 40 min.", "r²SCAN single point, 10 runs (spin-polarised): from 54 s (14 atoms, 1,600 k-points) to 12 min (70 atoms, 60 k-points, cell with vacuum) on 16 vCPUs (AMD EPYC), summing to 38 min.", "Together these used 24 vCPU-hours.", "These runs were for 6 cuts of its faces together."]}}